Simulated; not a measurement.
{"series": "On fluorinated monoclinic ZrO₂(-111), with 18.0 F per nm², a compound of Si hands one Cl to one Zr atom, and leaves with one of the surface's halogen atoms", "what_changes": "the ligands that stay", "about": "These values are gathered from the members' own records, and the series may have further members that aren't given here. A pair of members is compared in the methods that have both. The methods disagree on it if two put it in opposite orders, each by more than any stated margin, and it's otherwise too close to tell if one is within that margin. Signs are counted likewise. A percentage is null where the mean size is within the margin. Agreement between methods doesn't show that they're right.", "quantities": [{"quantity": "the barrier from the lowest earlier minimum on the surface to the saddle, in eV", "methods_and_checks": ["A model of a step in thermal atomic layer etching. Materials and reagents are varied systematically, so this pair needn't be a known or workable etch. A star marks what is bound to the surface. Each gas is the one written molecule, though some would condense or form dimers, as those of Al and Ga do strongly. Plane-wave PAW DFT on slabs in the DFT code, with no zero-point terms. A learned potential proposed the structures, r²SCAN+rVV10 converged them, and any other method is a single point on those. This sort missed our check against the temperatures at which chlorosilanes begin to exchange Cl for F on fluoride powders, which tests only an order. Over 14 cases, the path's highest point over the free reagent in r²SCAN+rVV10 put 16 of 22 like pairs (73%) in the measured order, where the mark was 75% and chance gives 50%. No other reagent or sort of surface was tested. Si(CH₃)₄, which doesn't react, lay above SiCl₄ on 5 of the 5 fluorides that have both values, where the mark was 5 of 6. No single step's measured barrier was found. RPBE has no dispersion term, so can put a state that dispersion binds, as it does a large adsorbed molecule, far too high. The methods' agreement is therefore also counted without it. A search with twice the effort and another seed led DFT to a highest saddle or a product over 0.1 eV lower in 8 of 28 repeated cases (by up to 1.19 eV), and to another sort of outcome in 3. On bare oxides alone, it found a lower one in 4 of 7. "], "members": [{"member": "SiCl(CH₃)₃", "note": "F* + SiCl(CH₃)₃ → Cl* + SiF(CH₃)₃. Si goes to a terminal F of the same Zr atom. In r²SCAN+rVV10 this path's own products lie 0.3 eV above the saddle. It's on the prepared surface, which can rebuild to a lower form. Its own record lists a doubt.", "r²SCAN+rVV10": 1.09, "HSE06-D3(BJ)": 1.14, "rev-vdW-DF2": 1.05, "RPBE": 1.27, "ωB97M-V": 1.11}, {"member": "SiCl₂(CH₃)₂", "note": "F* + SiCl₂(CH₃)₂ → Cl* + SiFCl(CH₃)₂. Si goes to a terminal F of the same Zr atom. In r²SCAN+rVV10 this path's own products lie 0.2 eV above the saddle. It's on the prepared surface, which can rebuild to a lower form. Its own record lists a doubt.", "r²SCAN+rVV10": 1.09, "HSE06-D3(BJ)": 1.19, "rev-vdW-DF2": 1.08, "RPBE": 1.41, "ωB97M-V": 1.11}, {"member": "SiCl₃(CH₃)", "note": "F* + SiCl₃(CH₃) → Cl* + SiFCl₂(CH₃). Si goes to a terminal F that isn't bonded to that Zr atom. The path starts after a move of one of the surface's F, whose barrier is unknown. It's on the prepared surface, which can rebuild to a lower form. Its own record lists a doubt.", "r²SCAN+rVV10": 0.83, "HSE06-D3(BJ)": 0.9, "rev-vdW-DF2": 0.95, "RPBE": 1.9, "ωB97M-V": 0.76}, {"member": "SiCl₄", "note": "F* + SiCl₄ → Cl* + SiFCl₃. Si goes to a terminal F that isn't bonded to that Zr atom. The path starts after a move of one of the surface's F, whose barrier is unknown. No path was converged up to one of its minima, so a higher saddle may lie there. It's on the prepared surface, which can rebuild to a lower form. Its own record lists a doubt.", "r²SCAN+rVV10": 0.91, "HSE06-D3(BJ)": 0.98, "rev-vdW-DF2": 1.04, "RPBE": 2.04, "ωB97M-V": 0.83}, {"member": "SiHCl(CH₃)₂", "note": "F* + SiHCl(CH₃)₂ → Cl* + SiHF(CH₃)₂. Si goes to a terminal F of the same Zr atom. In r²SCAN+rVV10 this path's own products lie 0.4 eV above the saddle. It's on the prepared surface, which can rebuild to a lower form. Its own record lists a doubt.", "r²SCAN+rVV10": 1.09, "HSE06-D3(BJ)": 1.15, "rev-vdW-DF2": 1.04, "RPBE": 1.13, "ωB97M-V": 1.09}], "agreement": {"margin": 0.03, "all methods but RPBE": {"on_each_member's_sign": {"agree": 5, "disagree": 0}, "on_each_pair's_order": {"agree": 5, "disagree": 0, "too_close_to_tell": 5}}, "all methods": {"on_each_member's_sign": {"agree": 5, "disagree": 0}, "on_each_pair's_order": {"agree": 1, "disagree": 6, "too_close_to_tell": 3}}, "HSE06-D3(BJ) against r²SCAN+rVV10": {"on_each_member's_sign": {"agree": 5, "disagree": 0}, "on_each_pair's_order": {"agree": 7, "disagree": 0, "too_close_to_tell": 3}, "mean_difference": 0.07, "mean_absolute_difference_as_percent_of_the_mean_size": 7.0, "mean_absolute_difference_in_changes_between_members_as_percent_of_their_mean_size": 15.7}, "rev-vdW-DF2 against r²SCAN+rVV10": {"on_each_member's_sign": {"agree": 5, "disagree": 0}, "on_each_pair's_order": {"agree": 5, "disagree": 0, "too_close_to_tell": 5}, "mean_difference": 0.03, "mean_absolute_difference_as_percent_of_the_mean_size": 7.0, "mean_absolute_difference_in_changes_between_members_as_percent_of_their_mean_size": 74.3}, "ωB97M-V against r²SCAN+rVV10": {"on_each_member's_sign": {"agree": 5, "disagree": 0}, "on_each_pair's_order": {"agree": 7, "disagree": 0, "too_close_to_tell": 3}, "mean_difference": -0.022, "mean_absolute_difference_as_percent_of_the_mean_size": 3.8, "mean_absolute_difference_in_changes_between_members_as_percent_of_their_mean_size": 41.4}, "RPBE against r²SCAN+rVV10": {"on_each_member's_sign": {"agree": 5, "disagree": 0}, "on_each_pair's_order": {"agree": 1, "disagree": 6, "too_close_to_tell": 3}, "mean_difference": 0.548, "mean_absolute_difference_as_percent_of_the_mean_size": 54.7, "mean_absolute_difference_in_changes_between_members_as_percent_of_their_mean_size": 438.6}}}, {"quantity": "the largest rise on the whole way from the reactants to the products, any desorption included, in eV", "methods_and_checks": ["A model of a step in thermal atomic layer etching. Materials and reagents are varied systematically, so this pair needn't be a known or workable etch. A star marks what is bound to the surface. Each gas is the one written molecule, though some would condense or form dimers, as those of Al and Ga do strongly. Plane-wave PAW DFT on slabs in the DFT code, with no zero-point terms. A learned potential proposed the structures, r²SCAN+rVV10 converged them, and any other method is a single point on those. This sort missed our check against the temperatures at which chlorosilanes begin to exchange Cl for F on fluoride powders, which tests only an order. Over 14 cases, the path's highest point over the free reagent in r²SCAN+rVV10 put 16 of 22 like pairs (73%) in the measured order, where the mark was 75% and chance gives 50%. No other reagent or sort of surface was tested. Si(CH₃)₄, which doesn't react, lay above SiCl₄ on 5 of the 5 fluorides that have both values, where the mark was 5 of 6. No single step's measured barrier was found. RPBE has no dispersion term, so can put a state that dispersion binds, as it does a large adsorbed molecule, far too high. The methods' agreement is therefore also counted without it. A search with twice the effort and another seed led DFT to a highest saddle or a product over 0.1 eV lower in 8 of 28 repeated cases (by up to 1.19 eV), and to another sort of outcome in 3. On bare oxides alone, it found a lower one in 4 of 7. "], "members": [{"member": "SiCl(CH₃)₃", "note": "F* + SiCl(CH₃)₃ → Cl* + SiF(CH₃)₃. Si goes to a terminal F of the same Zr atom. In r²SCAN+rVV10 this path's own products lie 0.3 eV above the saddle. It's on the prepared surface, which can rebuild to a lower form. Its path ends far above the lowest product."}, {"member": "SiCl₂(CH₃)₂", "note": "F* + SiCl₂(CH₃)₂ → Cl* + SiFCl(CH₃)₂. Si goes to a terminal F of the same Zr atom. In r²SCAN+rVV10 this path's own products lie 0.2 eV above the saddle. It's on the prepared surface, which can rebuild to a lower form. Its path ends far above the lowest product."}, {"member": "SiCl₃(CH₃)", "note": "F* + SiCl₃(CH₃) → Cl* + SiFCl₂(CH₃). Si goes to a terminal F that isn't bonded to that Zr atom. The path starts after a move of one of the surface's F, whose barrier is unknown. It's on the prepared surface, which can rebuild to a lower form. Its own record lists a doubt.", "r²SCAN+rVV10": 0.83, "HSE06-D3(BJ)": 0.9, "rev-vdW-DF2": 0.95, "RPBE": 2.23, "ωB97M-V": 0.76}, {"member": "SiCl₄", "note": "F* + SiCl₄ → Cl* + SiFCl₃. Si goes to a terminal F that isn't bonded to that Zr atom. The path starts after a move of one of the surface's F, whose barrier is unknown. No path was converged up to one of its minima, so a higher saddle may lie there. A rearrangement probably hides the desorption's cost, so it may be far too low. It's on the prepared surface, which can rebuild to a lower form. Its own record lists a doubt.", "r²SCAN+rVV10": 0.91, "HSE06-D3(BJ)": 0.98, "rev-vdW-DF2": 1.04, "RPBE": 2.36, "ωB97M-V": 0.83}, {"member": "SiHCl(CH₃)₂", "note": "F* + SiHCl(CH₃)₂ → Cl* + SiHF(CH₃)₂. Si goes to a terminal F of the same Zr atom. In r²SCAN+rVV10 this path's own products lie 0.4 eV above the saddle. It's on the prepared surface, which can rebuild to a lower form. Its path ends far above the lowest product."}], "agreement": {"margin": 0.03, "all methods but RPBE": {"on_each_member's_sign": {"agree": 2, "disagree": 0}, "on_each_pair's_order": {"agree": 1, "disagree": 0}}, "all methods": {"on_each_member's_sign": {"agree": 2, "disagree": 0}, "on_each_pair's_order": {"agree": 1, "disagree": 0}}, "HSE06-D3(BJ) against r²SCAN+rVV10": {"on_each_member's_sign": {"agree": 2, "disagree": 0}, "on_each_pair's_order": {"agree": 1, "disagree": 0}, "mean_difference": 0.07, "mean_absolute_difference_as_percent_of_the_mean_size": 8.0, "mean_absolute_difference_in_changes_between_members_as_percent_of_their_mean_size": 0.0}, "rev-vdW-DF2 against r²SCAN+rVV10": {"on_each_member's_sign": {"agree": 2, "disagree": 0}, "on_each_pair's_order": {"agree": 1, "disagree": 0}, "mean_difference": 0.125, "mean_absolute_difference_as_percent_of_the_mean_size": 14.4, "mean_absolute_difference_in_changes_between_members_as_percent_of_their_mean_size": 12.5}, "ωB97M-V against r²SCAN+rVV10": {"on_each_member's_sign": {"agree": 2, "disagree": 0}, "on_each_pair's_order": {"agree": 1, "disagree": 0}, "mean_difference": -0.075, "mean_absolute_difference_as_percent_of_the_mean_size": 8.6, "mean_absolute_difference_in_changes_between_members_as_percent_of_their_mean_size": 12.5}, "RPBE against r²SCAN+rVV10": {"on_each_member's_sign": {"agree": 2, "disagree": 0}, "on_each_pair's_order": {"agree": 1, "disagree": 0}, "mean_difference": 1.42, "mean_absolute_difference_as_percent_of_the_mean_size": 163.8, "mean_absolute_difference_in_changes_between_members_as_percent_of_their_mean_size": 62.5}}}, {"quantity": "the saddle's energy from the gas, in eV", "methods_and_checks": ["A model of a step in thermal atomic layer etching. Materials and reagents are varied systematically, so this pair needn't be a known or workable etch. A star marks what is bound to the surface. Each gas is the one written molecule, though some would condense or form dimers, as those of Al and Ga do strongly. Plane-wave PAW DFT on slabs in the DFT code, with no zero-point terms. A learned potential proposed the structures, r²SCAN+rVV10 converged them, and any other method is a single point on those. This sort missed our check against the temperatures at which chlorosilanes begin to exchange Cl for F on fluoride powders, which tests only an order. Over 14 cases, the path's highest point over the free reagent in r²SCAN+rVV10 put 16 of 22 like pairs (73%) in the measured order, where the mark was 75% and chance gives 50%. No other reagent or sort of surface was tested. Si(CH₃)₄, which doesn't react, lay above SiCl₄ on 5 of the 5 fluorides that have both values, where the mark was 5 of 6. No single step's measured barrier was found. RPBE has no dispersion term, so can put a state that dispersion binds, as it does a large adsorbed molecule, far too high. The methods' agreement is therefore also counted without it. A search with twice the effort and another seed led DFT to a highest saddle or a product over 0.1 eV lower in 8 of 28 repeated cases (by up to 1.19 eV), and to another sort of outcome in 3. On bare oxides alone, it found a lower one in 4 of 7. "], "members": [{"member": "SiCl(CH₃)₃", "note": "F* + SiCl(CH₃)₃ → Cl* + SiF(CH₃)₃. Si goes to a terminal F of the same Zr atom. In r²SCAN+rVV10 this path's own products lie 0.3 eV above the saddle. It's on the prepared surface, which can rebuild to a lower form. Its own record lists a doubt.", "r²SCAN+rVV10": 0.49, "HSE06-D3(BJ)": 0.43, "rev-vdW-DF2": 0.57, "RPBE": 1.66, "ωB97M-V": 0.44}, {"member": "SiCl₂(CH₃)₂", "note": "F* + SiCl₂(CH₃)₂ → Cl* + SiFCl(CH₃)₂. Si goes to a terminal F of the same Zr atom. In r²SCAN+rVV10 this path's own products lie 0.2 eV above the saddle. It's on the prepared surface, which can rebuild to a lower form. Its own record lists a doubt.", "r²SCAN+rVV10": 0.54, "HSE06-D3(BJ)": 0.46, "rev-vdW-DF2": 0.62, "RPBE": 1.71, "ωB97M-V": 0.5}, {"member": "SiCl₃(CH₃)", "note": "F* + SiCl₃(CH₃) → Cl* + SiFCl₂(CH₃). Si goes to a terminal F that isn't bonded to that Zr atom. The path starts after a move of one of the surface's F, whose barrier is unknown. It's on the prepared surface, which can rebuild to a lower form. Its own record lists a doubt.", "r²SCAN+rVV10": 0.31, "HSE06-D3(BJ)": 0.26, "rev-vdW-DF2": 0.55, "RPBE": 2.23, "ωB97M-V": 0.19}, {"member": "SiCl₄", "note": "F* + SiCl₄ → Cl* + SiFCl₃. Si goes to a terminal F that isn't bonded to that Zr atom. The path starts after a move of one of the surface's F, whose barrier is unknown. No path was converged up to one of its minima, so a higher saddle may lie there. It's on the prepared surface, which can rebuild to a lower form. Its own record lists a doubt.", "r²SCAN+rVV10": 0.46, "HSE06-D3(BJ)": 0.39, "rev-vdW-DF2": 0.69, "RPBE": 2.36, "ωB97M-V": 0.34}, {"member": "SiHCl(CH₃)₂", "note": "F* + SiHCl(CH₃)₂ → Cl* + SiHF(CH₃)₂. Si goes to a terminal F of the same Zr atom. In r²SCAN+rVV10 this path's own products lie 0.4 eV above the saddle. It's on the prepared surface, which can rebuild to a lower form. Its own record lists a doubt.", "r²SCAN+rVV10": 0.43, "HSE06-D3(BJ)": 0.37, "rev-vdW-DF2": 0.52, "RPBE": 1.55, "ωB97M-V": 0.4}], "agreement": {"margin": 0.03, "all methods but RPBE": {"on_each_member's_sign": {"agree": 5, "disagree": 0}, "on_each_pair's_order": {"agree": 4, "disagree": 3, "too_close_to_tell": 3}}, "all methods": {"on_each_member's_sign": {"agree": 5, "disagree": 0}, "on_each_pair's_order": {"agree": 3, "disagree": 6, "too_close_to_tell": 1}}, "HSE06-D3(BJ) against r²SCAN+rVV10": {"on_each_member's_sign": {"agree": 5, "disagree": 0}, "on_each_pair's_order": {"agree": 7, "disagree": 0, "too_close_to_tell": 3}, "mean_difference": -0.064, "mean_absolute_difference_as_percent_of_the_mean_size": 14.3, "mean_absolute_difference_in_changes_between_members_as_percent_of_their_mean_size": 13.5}, "rev-vdW-DF2 against r²SCAN+rVV10": {"on_each_member's_sign": {"agree": 5, "disagree": 0}, "on_each_pair's_order": {"agree": 5, "disagree": 1, "too_close_to_tell": 4}, "mean_difference": 0.144, "mean_absolute_difference_as_percent_of_the_mean_size": 32.3, "mean_absolute_difference_in_changes_between_members_as_percent_of_their_mean_size": 90.4}, "ωB97M-V against r²SCAN+rVV10": {"on_each_member's_sign": {"agree": 5, "disagree": 0}, "on_each_pair's_order": {"agree": 8, "disagree": 0, "too_close_to_tell": 2}, "mean_difference": -0.072, "mean_absolute_difference_as_percent_of_the_mean_size": 16.1, "mean_absolute_difference_in_changes_between_members_as_percent_of_their_mean_size": 50.0}, "RPBE against r²SCAN+rVV10": {"on_each_member's_sign": {"agree": 5, "disagree": 0}, "on_each_pair's_order": {"agree": 4, "disagree": 4, "too_close_to_tell": 2}, "mean_difference": 1.46, "mean_absolute_difference_as_percent_of_the_mean_size": 326.5, "mean_absolute_difference_in_changes_between_members_as_percent_of_their_mean_size": 448.1}}}, {"quantity": "the adsorption energy, in eV", "methods_and_checks": ["A model of a step in thermal atomic layer etching. Materials and reagents are varied systematically, so this pair needn't be a known or workable etch. A star marks what is bound to the surface. Each gas is the one written molecule, though some would condense or form dimers, as those of Al and Ga do strongly. Plane-wave PAW DFT on slabs in the DFT code, with no zero-point terms. A learned potential proposed the structures, r²SCAN+rVV10 converged them, and any other method is a single point on those. This sort missed our check against the temperatures at which chlorosilanes begin to exchange Cl for F on fluoride powders, which tests only an order. Over 14 cases, the path's highest point over the free reagent in r²SCAN+rVV10 put 16 of 22 like pairs (73%) in the measured order, where the mark was 75% and chance gives 50%. No other reagent or sort of surface was tested. Si(CH₃)₄, which doesn't react, lay above SiCl₄ on 5 of the 5 fluorides that have both values, where the mark was 5 of 6. No single step's measured barrier was found. RPBE has no dispersion term, so can put a state that dispersion binds, as it does a large adsorbed molecule, far too high. The methods' agreement is therefore also counted without it. A search with twice the effort and another seed led DFT to a highest saddle or a product over 0.1 eV lower in 8 of 28 repeated cases (by up to 1.19 eV), and to another sort of outcome in 3. On bare oxides alone, it found a lower one in 4 of 7. "], "members": [{"member": "SiCl(CH₃)₃", "note": "F* + SiCl(CH₃)₃ → Cl* + SiF(CH₃)₃. It's on the prepared surface, which can rebuild to a lower form. Its own record lists a doubt.", "r²SCAN+rVV10": -0.61, "HSE06-D3(BJ)": -0.71, "rev-vdW-DF2": -0.48, "RPBE": 0.4, "ωB97M-V": -0.66}, {"member": "SiCl₂(CH₃)₂", "note": "F* + SiCl₂(CH₃)₂ → Cl* + SiFCl(CH₃)₂. It's on the prepared surface, which can rebuild to a lower form. Its own record lists a doubt.", "r²SCAN+rVV10": -0.56, "HSE06-D3(BJ)": -0.73, "rev-vdW-DF2": -0.46, "RPBE": 0.3, "ωB97M-V": -0.61}, {"member": "SiCl₃(CH₃)", "note": "F* + SiCl₃(CH₃) → Cl* + SiFCl₂(CH₃). It's on the prepared surface, which can rebuild to a lower form. Its own record lists a doubt.", "r²SCAN+rVV10": -0.52, "HSE06-D3(BJ)": -0.64, "rev-vdW-DF2": -0.41, "RPBE": 0.33, "ωB97M-V": -0.57}, {"member": "SiCl₄", "note": "F* + SiCl₄ → Cl* + SiFCl₃. It's on the prepared surface, which can rebuild to a lower form. Its own record lists a doubt.", "r²SCAN+rVV10": -0.45, "HSE06-D3(BJ)": -0.59, "rev-vdW-DF2": -0.35, "RPBE": 0.32, "ωB97M-V": -0.49}, {"member": "SiHCl(CH₃)₂", "note": "F* + SiHCl(CH₃)₂ → Cl* + SiHF(CH₃)₂. It's on the prepared surface, which can rebuild to a lower form. Its own record lists a doubt.", "r²SCAN+rVV10": -0.66, "HSE06-D3(BJ)": -0.78, "rev-vdW-DF2": -0.52, "RPBE": 0.42, "ωB97M-V": -0.69}], "agreement": {"margin": 0.03, "all methods but RPBE": {"on_each_member's_sign": {"agree": 5, "disagree": 0}, "on_each_pair's_order": {"agree": 8, "disagree": 0, "too_close_to_tell": 2}}, "all methods": {"on_each_member's_sign": {"agree": 0, "disagree": 5}, "on_each_pair's_order": {"agree": 0, "disagree": 6, "too_close_to_tell": 4}}, "HSE06-D3(BJ) against r²SCAN+rVV10": {"on_each_member's_sign": {"agree": 5, "disagree": 0}, "on_each_pair's_order": {"agree": 9, "disagree": 0, "too_close_to_tell": 1}, "mean_difference": -0.13, "mean_absolute_difference_as_percent_of_the_mean_size": 23.2, "mean_absolute_difference_in_changes_between_members_as_percent_of_their_mean_size": 31.4}, "rev-vdW-DF2 against r²SCAN+rVV10": {"on_each_member's_sign": {"agree": 5, "disagree": 0}, "on_each_pair's_order": {"agree": 9, "disagree": 0, "too_close_to_tell": 1}, "mean_difference": 0.116, "mean_absolute_difference_as_percent_of_the_mean_size": 20.7, "mean_absolute_difference_in_changes_between_members_as_percent_of_their_mean_size": 21.6}, "ωB97M-V against r²SCAN+rVV10": {"on_each_member's_sign": {"agree": 5, "disagree": 0}, "on_each_pair's_order": {"agree": 9, "disagree": 0, "too_close_to_tell": 1}, "mean_difference": -0.044, "mean_absolute_difference_as_percent_of_the_mean_size": 7.9, "mean_absolute_difference_in_changes_between_members_as_percent_of_their_mean_size": 9.8}, "RPBE against r²SCAN+rVV10": {"on_each_member's_sign": {"agree": 0, "disagree": 5}, "on_each_pair's_order": {"agree": 0, "disagree": 6, "too_close_to_tell": 4}, "mean_difference": 0.914, "mean_absolute_difference_as_percent_of_the_mean_size": 163.2, "mean_absolute_difference_in_changes_between_members_as_percent_of_their_mean_size": 152.9}}}, {"quantity": "the reaction energy, in eV", "methods_and_checks": ["A model of a step in thermal atomic layer etching. Materials and reagents are varied systematically, so this pair needn't be a known or workable etch. A star marks what is bound to the surface. Each gas is the one written molecule, though some would condense or form dimers, as those of Al and Ga do strongly. Plane-wave PAW DFT on slabs in the DFT code, with no zero-point terms. A learned potential proposed the structures, r²SCAN+rVV10 converged them, and any other method is a single point on those. This sort missed our check against the temperatures at which chlorosilanes begin to exchange Cl for F on fluoride powders, which tests only an order. Over 14 cases, the path's highest point over the free reagent in r²SCAN+rVV10 put 16 of 22 like pairs (73%) in the measured order, where the mark was 75% and chance gives 50%. No other reagent or sort of surface was tested. Si(CH₃)₄, which doesn't react, lay above SiCl₄ on 5 of the 5 fluorides that have both values, where the mark was 5 of 6. No single step's measured barrier was found. RPBE has no dispersion term, so can put a state that dispersion binds, as it does a large adsorbed molecule, far too high. The methods' agreement is therefore also counted without it. A search with twice the effort and another seed led DFT to a highest saddle or a product over 0.1 eV lower in 8 of 28 repeated cases (by up to 1.19 eV), and to another sort of outcome in 3. On bare oxides alone, it found a lower one in 4 of 7. "], "members": [{"member": "SiCl(CH₃)₃", "note": "F* + SiCl(CH₃)₃ → Cl* + SiF(CH₃)₃. It's on the prepared surface, which can rebuild to a lower form. The surface after is in the lowest form that was found with the ligand on that atom, and not the path's own. Its own record lists a doubt.", "r²SCAN+rVV10": 0.01, "rev-vdW-DF2": 0.04, "RPBE": 0.21, "HSE06-D3(BJ)": -0.02, "ωB97M-V": 0.02}, {"member": "SiCl₂(CH₃)₂", "note": "F* + SiCl₂(CH₃)₂ → Cl* + SiFCl(CH₃)₂. It's on the prepared surface, which can rebuild to a lower form. The surface after is in the lowest form that was found with the ligand on that atom, and not the path's own. Its own record lists a doubt.", "r²SCAN+rVV10": -0.07, "rev-vdW-DF2": -0.03, "RPBE": 0.14, "HSE06-D3(BJ)": -0.1, "ωB97M-V": -0.06}, {"member": "SiCl₃(CH₃)", "note": "F* + SiCl₃(CH₃) → Cl* + SiFCl₂(CH₃). It's on the prepared surface, which can rebuild to a lower form. Its own record lists a doubt.", "r²SCAN+rVV10": -0.12, "HSE06-D3(BJ)": -0.14, "rev-vdW-DF2": -0.07, "RPBE": 0.1, "ωB97M-V": -0.1}, {"member": "SiCl₄", "note": "F* + SiCl₄ → Cl* + SiFCl₃. It's on the prepared surface, which can rebuild to a lower form. Its own record lists a doubt.", "r²SCAN+rVV10": -0.14, "HSE06-D3(BJ)": -0.16, "rev-vdW-DF2": -0.08, "RPBE": 0.09, "ωB97M-V": -0.12}, {"member": "SiHCl(CH₃)₂", "note": "F* + SiHCl(CH₃)₂ → Cl* + SiHF(CH₃)₂. It's on the prepared surface, which can rebuild to a lower form. The surface after is in the lowest form that was found with the ligand on that atom, and not the path's own. Its own record lists a doubt.", "r²SCAN+rVV10": 0.01, "rev-vdW-DF2": 0.04, "RPBE": 0.22, "HSE06-D3(BJ)": -0.02, "ωB97M-V": 0.02}], "agreement": {"margin": 0.03, "all methods but RPBE": {"on_each_member's_sign": {"agree": 2, "disagree": 0, "too_close_to_tell": 3}, "on_each_pair's_order": {"agree": 8, "disagree": 0, "too_close_to_tell": 2}}, "all methods": {"on_each_member's_sign": {"agree": 0, "disagree": 3, "too_close_to_tell": 2}, "on_each_pair's_order": {"agree": 8, "disagree": 0, "too_close_to_tell": 2}}, "rev-vdW-DF2 against r²SCAN+rVV10": {"on_each_member's_sign": {"agree": 2, "disagree": 0, "too_close_to_tell": 3}, "on_each_pair's_order": {"agree": 8, "disagree": 0, "too_close_to_tell": 2}, "mean_difference": 0.042, "mean_absolute_difference_as_percent_of_the_mean_size": 60.0, "mean_absolute_difference_in_changes_between_members_as_percent_of_their_mean_size": 18.6}, "HSE06-D3(BJ) against r²SCAN+rVV10": {"on_each_member's_sign": {"agree": 3, "disagree": 0, "too_close_to_tell": 2}, "on_each_pair's_order": {"agree": 8, "disagree": 0, "too_close_to_tell": 2}, "mean_difference": -0.026, "mean_absolute_difference_as_percent_of_the_mean_size": 37.1, "mean_absolute_difference_in_changes_between_members_as_percent_of_their_mean_size": 7.0}, "ωB97M-V against r²SCAN+rVV10": {"on_each_member's_sign": {"agree": 3, "disagree": 0, "too_close_to_tell": 2}, "on_each_pair's_order": {"agree": 8, "disagree": 0, "too_close_to_tell": 2}, "mean_difference": 0.014, "mean_absolute_difference_as_percent_of_the_mean_size": 20.0, "mean_absolute_difference_in_changes_between_members_as_percent_of_their_mean_size": 7.0}, "RPBE against r²SCAN+rVV10": {"on_each_member's_sign": {"agree": 0, "disagree": 3, "too_close_to_tell": 2}, "on_each_pair's_order": {"agree": 8, "disagree": 0, "too_close_to_tell": 2}, "mean_difference": 0.214, "mean_absolute_difference_as_percent_of_the_mean_size": 305.7, "mean_absolute_difference_in_changes_between_members_as_percent_of_their_mean_size": 16.3}}}]}